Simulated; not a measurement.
{"formula": "Zr6BP2", "space_group": "P-62m", "property": "orbital make-up of the electronic states", "method": {"name": "r²SCAN, with Löwdin's projections of the states", "program": "our DFT code", "known_error": "In our tests on 61 crystals, our DFT code and VASP agreed within 0.05 eV on a centre and 1 point on a share nine times in ten, but another choice of orbitals often changes a share by 10 to 60% of itself, and typically moves a centre by 0.1 eV, or by 0.3 for an early metal's d and 0.7 for a metal's p."}, "notes": ["Our DFT code projects the states on free atoms' orbitals, made orthogonal by Löwdin's method, and our own script averages over energy, so counts and shares are approximate.", "A shell's centre is the mean energy of the middle 80% of its filled states, over all its element's atoms, and its marks are the means around their 10% and 90% points. Its count includes its share of the bonds, so a formally empty shell has one too.", "Energies are from the Fermi level, and states are counted down to −17 eV. A shell may have gaps between its marks, so its centre is a mean and needn't be a level. Weight in a distant band can pull a mark far out, and the centre too.", "Densities of states are of both spins, and are converged to about 5%, except beside narrow peaks and in dips. Those at the Fermi level are averaged over about 0.1 eV, so beside a steep edge they take in its tail.", "The rest of the states lies in shells that aren't named, such as most elements' outer s, or in no orbital, as between the atoms. Most metals' empty p shells aren't projected on, so their neighbours' counts and shares take in part of that weight."], "structure": {"cell": {"a": 7.17, "c": 3.638}, "sites": [["Zr", "3f", 0.4096, 0, 0], ["Zr", "3g", 0.7572, 0, 0.5], ["B", "1a", 0, 0, 0], ["P", "2d", "1/3", "2/3", 0.5]], "relaxed_in": "r²SCAN", "starting_structure": "a calculated one from the Open Quantum Materials Database"}, "values": {"filled_shells": {"Zr 4d": {"electrons_per_atom": 3.1, "centre_eV": -1.9, "lower_mark_eV": -5.4, "upper_mark_eV": -0.5}, "B 2p": {"electrons_per_atom": 2.6, "centre_eV": -2.28, "lower_mark_eV": -3.4, "upper_mark_eV": -0.9}, "P 3p": {"electrons_per_atom": 3.8, "centre_eV": -3.97, "lower_mark_eV": -5.1, "upper_mark_eV": -2.0}}, "states_at_the_fermi_level_per_eV_per_atom": 0.22, "mean_states_per_eV_per_atom_in_ranges_from_the_fermi_level": {"−1.5 to 0 eV": 0.95, "−0.3 to 0 eV": 0.34, "0 to 0.3 eV": 0.26, "0 to 1.5 eV": 0.62}, "shares_at_the_fermi_level_percent": {"Zr 4d": 90, "P 3p": 3, "B 2p": 2, "the rest": 5}, "states_at_the_fermi_level_per_eV_per_atom_of_its_element": {"Zr 4d": 0.29, "B 2p": 0.037, "P 3p": 0.03}}, "ground_state": {"method": "r²SCAN", "program": "our DFT code", "energy_above_hull_meV_per_atom": 41, "magnetic_order": "none"}, "notes_on_the_results": {"notes": ["Within 1.5 eV of the Fermi level the density of states, per eV and atom and averaged over about 0.1 eV, is highest (1.36) at −1.05 eV. It stays above half of that from −1.48 to −0.33 eV. Within 1.5 eV of the Fermi level it is lowest (0.21) at +0.05 eV."]}, "run_times": {"this_property": ["Our DFT code, r²SCAN single point with density of states (9 atoms, 360 k-points, 2,178-point k-mesh for the density of states): 20 s on 16 vCPUs (AMD EPYC)."]}}